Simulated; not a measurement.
{"series": "recombinative desorption, as the reaction changes (crystal: Ge; face: (001)-2×1; cover of the other sites: none; site: neighbouring atoms of two dimers in one row; a guest atom: with one C atom as the first atom's partner in its dimer)", "what_changes": "the reaction", "about": "These values are gathered from the members' own records, and the series may have further members that aren't given here. A pair of members is compared in the methods that have both. The methods disagree on it if two put it in opposite orders, each by more than any stated margin, and it's otherwise too close to tell if one is within that margin. Signs are counted likewise. A percentage is null where the mean size is within the margin. Agreement between methods doesn't show that they're right.", "quantities": [{"quantity": "the barrier from the lowest earlier minimum on the surface to the saddle, in eV", "methods_and_checks": ["Plane-wave PAW DFT on slabs in the DFT code, with no zero-point terms. A learned potential proposed the structures, r²SCAN+rVV10 converged them, and any other method is a single point on those. This sort of step missed our check against measurements. Against 6 measured barriers to the desorption of H₂ from Si, Ge and diamond, and of HCl and HBr from Ge, with zero-point terms added and the lowest of our mechanisms for each, r²SCAN+rVV10 was off by 0.33 eV on average (15% of their mean size), and too high in 4. On the same structures the error was 0.34 eV (15%) in HSE06-D3(BJ), 0.43 eV (19%) in rev-vdW-DF2, 0.49 eV (21%) in RPBE. Of 8 differences over 0.3 eV between those cases, r²SCAN+rVV10 had the right sign in 8, and was off by 0.63 eV (39%) on average. Most of the references rest on desorption peaks with an assumed prefactor, and are uncertain by about 15%. The largest misses, on diamond, are each for one mechanism. RPBE has no dispersion term, so can put a state that dispersion binds, as it does a large adsorbed molecule, far too high. The methods' agreement is therefore also counted without it."], "members": [{"member": "Cl* + H* → HCl(g), at neighbouring atoms of two dimers in one row (Ge–Cl and Ge–H)", "r²SCAN+rVV10": 1.67, "HSE06-D3(BJ)": 1.66, "rev-vdW-DF2": 1.39, "RPBE": 1.46}, {"member": "H* + H* → H₂(g), at neighbouring atoms of two dimers in one row (Ge–H and Ge–H)", "note": "Its own record lists a doubt.", "r²SCAN+rVV10": 1.64, "HSE06-D3(BJ)": 1.75, "rev-vdW-DF2": 1.38, "RPBE": 1.44}], "agreement": {"margin": 0.03, "all methods but RPBE": {"on_each_member's_sign": {"agree": 2, "disagree": 0}, "on_each_pair's_order": {"agree": 0, "disagree": 0, "too_close_to_tell": 1}}, "all methods": {"on_each_member's_sign": {"agree": 2, "disagree": 0}, "on_each_pair's_order": {"agree": 0, "disagree": 0, "too_close_to_tell": 1}}, "HSE06-D3(BJ) against r²SCAN+rVV10": {"on_each_member's_sign": {"agree": 2, "disagree": 0}, "on_each_pair's_order": {"agree": 0, "disagree": 0, "too_close_to_tell": 1}, "mean_difference": 0.05, "mean_absolute_difference_as_percent_of_the_mean_size": 3.6, "mean_absolute_difference_in_changes_between_members_as_percent_of_their_mean_size": 400.0}, "rev-vdW-DF2 against r²SCAN+rVV10": {"on_each_member's_sign": {"agree": 2, "disagree": 0}, "on_each_pair's_order": {"agree": 0, "disagree": 0, "too_close_to_tell": 1}, "mean_difference": -0.27, "mean_absolute_difference_as_percent_of_the_mean_size": 16.3, "mean_absolute_difference_in_changes_between_members_as_percent_of_their_mean_size": 66.7}, "RPBE against r²SCAN+rVV10": {"on_each_member's_sign": {"agree": 2, "disagree": 0}, "on_each_pair's_order": {"agree": 0, "disagree": 0, "too_close_to_tell": 1}, "mean_difference": -0.205, "mean_absolute_difference_as_percent_of_the_mean_size": 12.4, "mean_absolute_difference_in_changes_between_members_as_percent_of_their_mean_size": 33.3}}}, {"quantity": "the largest rise on the whole way from the reactants to the products, any desorption included, in eV", "methods_and_checks": ["Plane-wave PAW DFT on slabs in the DFT code, with no zero-point terms. A learned potential proposed the structures, r²SCAN+rVV10 converged them, and any other method is a single point on those. This sort of step missed our check against measurements. Against 6 measured barriers to the desorption of H₂ from Si, Ge and diamond, and of HCl and HBr from Ge, with zero-point terms added and the lowest of our mechanisms for each, r²SCAN+rVV10 was off by 0.33 eV on average (15% of their mean size), and too high in 4. On the same structures the error was 0.34 eV (15%) in HSE06-D3(BJ), 0.43 eV (19%) in rev-vdW-DF2, 0.49 eV (21%) in RPBE. Of 8 differences over 0.3 eV between those cases, r²SCAN+rVV10 had the right sign in 8, and was off by 0.63 eV (39%) on average. Most of the references rest on desorption peaks with an assumed prefactor, and are uncertain by about 15%. The largest misses, on diamond, are each for one mechanism. RPBE has no dispersion term, so can put a state that dispersion binds, as it does a large adsorbed molecule, far too high. The methods' agreement is therefore also counted without it."], "members": [{"member": "Cl* + H* → HCl(g), at neighbouring atoms of two dimers in one row (Ge–Cl and Ge–H)", "r²SCAN+rVV10": 1.67, "HSE06-D3(BJ)": 1.66, "rev-vdW-DF2": 1.39, "RPBE": 1.46}, {"member": "H* + H* → H₂(g), at neighbouring atoms of two dimers in one row (Ge–H and Ge–H)", "note": "Its own record lists a doubt.", "r²SCAN+rVV10": 1.64, "HSE06-D3(BJ)": 1.75, "rev-vdW-DF2": 1.38, "RPBE": 1.44}], "agreement": {"margin": 0.03, "all methods but RPBE": {"on_each_member's_sign": {"agree": 2, "disagree": 0}, "on_each_pair's_order": {"agree": 0, "disagree": 0, "too_close_to_tell": 1}}, "all methods": {"on_each_member's_sign": {"agree": 2, "disagree": 0}, "on_each_pair's_order": {"agree": 0, "disagree": 0, "too_close_to_tell": 1}}, "HSE06-D3(BJ) against r²SCAN+rVV10": {"on_each_member's_sign": {"agree": 2, "disagree": 0}, "on_each_pair's_order": {"agree": 0, "disagree": 0, "too_close_to_tell": 1}, "mean_difference": 0.05, "mean_absolute_difference_as_percent_of_the_mean_size": 3.6, "mean_absolute_difference_in_changes_between_members_as_percent_of_their_mean_size": 400.0}, "rev-vdW-DF2 against r²SCAN+rVV10": {"on_each_member's_sign": {"agree": 2, "disagree": 0}, "on_each_pair's_order": {"agree": 0, "disagree": 0, "too_close_to_tell": 1}, "mean_difference": -0.27, "mean_absolute_difference_as_percent_of_the_mean_size": 16.3, "mean_absolute_difference_in_changes_between_members_as_percent_of_their_mean_size": 66.7}, "RPBE against r²SCAN+rVV10": {"on_each_member's_sign": {"agree": 2, "disagree": 0}, "on_each_pair's_order": {"agree": 0, "disagree": 0, "too_close_to_tell": 1}, "mean_difference": -0.205, "mean_absolute_difference_as_percent_of_the_mean_size": 12.4, "mean_absolute_difference_in_changes_between_members_as_percent_of_their_mean_size": 33.3}}}, {"quantity": "the reaction energy, in eV", "methods_and_checks": ["Plane-wave PAW DFT on slabs in the DFT code, with no zero-point terms. A learned potential proposed the structures, r²SCAN+rVV10 converged them, and any other method is a single point on those. This sort of step missed our check against measurements. Against 6 measured barriers to the desorption of H₂ from Si, Ge and diamond, and of HCl and HBr from Ge, with zero-point terms added and the lowest of our mechanisms for each, r²SCAN+rVV10 was off by 0.33 eV on average (15% of their mean size), and too high in 4. On the same structures the error was 0.34 eV (15%) in HSE06-D3(BJ), 0.43 eV (19%) in rev-vdW-DF2, 0.49 eV (21%) in RPBE. Of 8 differences over 0.3 eV between those cases, r²SCAN+rVV10 had the right sign in 8, and was off by 0.63 eV (39%) on average. Most of the references rest on desorption peaks with an assumed prefactor, and are uncertain by about 15%. The largest misses, on diamond, are each for one mechanism. RPBE has no dispersion term, so can put a state that dispersion binds, as it does a large adsorbed molecule, far too high. The methods' agreement is therefore also counted without it."], "members": [{"member": "Cl* + H* → HCl(g), at neighbouring atoms of two dimers in one row (Ge–Cl and Ge–H)", "r²SCAN+rVV10": 1.65, "HSE06-D3(BJ)": 1.54, "rev-vdW-DF2": 1.27, "RPBE": 0.97}, {"member": "H* + H* → H₂(g), at neighbouring atoms of two dimers in one row (Ge–H and Ge–H)", "note": "Its own record lists a doubt.", "r²SCAN+rVV10": 0.89, "HSE06-D3(BJ)": 0.81, "rev-vdW-DF2": 0.46, "RPBE": 0.33}], "agreement": {"margin": 0.03, "all methods but RPBE": {"on_each_member's_sign": {"agree": 2, "disagree": 0}, "on_each_pair's_order": {"agree": 1, "disagree": 0}}, "all methods": {"on_each_member's_sign": {"agree": 2, "disagree": 0}, "on_each_pair's_order": {"agree": 1, "disagree": 0}}, "HSE06-D3(BJ) against r²SCAN+rVV10": {"on_each_member's_sign": {"agree": 2, "disagree": 0}, "on_each_pair's_order": {"agree": 1, "disagree": 0}, "mean_difference": -0.095, "mean_absolute_difference_as_percent_of_the_mean_size": 7.5, "mean_absolute_difference_in_changes_between_members_as_percent_of_their_mean_size": 3.9}, "rev-vdW-DF2 against r²SCAN+rVV10": {"on_each_member's_sign": {"agree": 2, "disagree": 0}, "on_each_pair's_order": {"agree": 1, "disagree": 0}, "mean_difference": -0.405, "mean_absolute_difference_as_percent_of_the_mean_size": 31.9, "mean_absolute_difference_in_changes_between_members_as_percent_of_their_mean_size": 6.6}, "RPBE against r²SCAN+rVV10": {"on_each_member's_sign": {"agree": 2, "disagree": 0}, "on_each_pair's_order": {"agree": 1, "disagree": 0}, "mean_difference": -0.62, "mean_absolute_difference_as_percent_of_the_mean_size": 48.8, "mean_absolute_difference_in_changes_between_members_as_percent_of_their_mean_size": 15.8}}}]}